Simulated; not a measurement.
{"formula": "Ag2CrTe4", "space_group": "Imma", "property": "surface energy and work function", "of": {"face": "(0 1 0)", "termination": "half a plane of Ag, with Te at 0.27 Å beneath it as cut"}, "method": {"name": "r²SCAN+rVV10 on a slab", "program": "dft", "known_error": "In our r²SCAN tests on four faces of Fe and Ni, work functions were 0.25 to 1.0 eV too low, and Fe's mean surface energy matched measurement; other magnets' are untested."}, "notes": ["The slab was started in the crystal's magnetic order, and no other was tried at the face.", "The surface stress is rough: in our test on one face of a metal, it went from 0.8 to 1.9 N/m with the mesh and the thickness.", "The moments are sizes, for each element's outermost atoms, however deep those lie. Each is within a sphere whose radius is about 0.4 of its atom's shortest bond, so a change in that bond at the face changes the value by that alone.", "The cut leaves half of one plane on each side, and a face that ends in a whole plane can have very different values.", "The cut breaks 10.9 Ag–Te (2.72 to 2.87 Å) bonds per nm², for the two new faces together.", "The slab is bare and stoichiometric. A learned potential (PET-OMat) chose its cut and starting positions, from which r²SCAN+rVV10 relaxed it. A reconstruction may have been missed, and no other thickness was tried.", "The values leave out spin–orbit coupling.", "The remaining notes are on the crystal's structure and ground state.", "r²SCAN+rVV10 can give a metal moments that are too large, or that the real one lacks, and can choose the wrong order."], "caution": "Some of these results are doubtful; see the notes after them.", "structure": {"cell": {"a": 7.98, "b": 8.409, "c": 11.462}, "sites": [["Ag", "4a", 0, 0, 0], ["Ag", "4e", 0, 0.25, 0.6349], ["Cr", "4c", 0.25, 0.25, 0.25], ["Te", "8h", 0, 0.0321, 0.2496], ["Te", "8i", 0.2353, 0.25, 0.0151]], "relaxed_in": "r²SCAN+rVV10", "starting_structure": "a calculated one from the Alexandria database", "slab": {"atoms": 56, "thickness_A": 16.8, "surface_cell": {"a": 7.98, "b": 11.46, "gamma": 90.0}}}, "values": {"surface_energy_J_per_m2": 0.28, "work_function_eV": 4.97, "tensile_surface_stress_averaged_over_directions_N_per_m": -0.1, "outer_atoms_move_out_from_slab_middle_A": {"Ag": -0.85}, "moment_within_spheres_of_topmost_atoms_μB": {"Cr": 3.09}, "their_moment_within_spheres_in_the_crystal_μB": {"Cr": 2.99}}, "ground_state": {"method": "r²SCAN+rVV10", "program": "dft", "energy_above_hull_meV_per_atom": 80, "magnetic_order": "antiferromagnetic"}, "notes_on_the_results": {"notes": ["Relaxing forms new Te–Te bonds of 2.77 Å.", "It moves Ag atoms by up to 2.4 Å, so the values are of a face that has rearranged, and may no longer end as it was cut.", "The atoms of so soft a crystal can stay where the learned potential left them, with forces under the limit, so the outer atoms' moves are unsure."]}, "run_times": {"this_property": ["The learned potential PET-OMat, first guess at the structure, which DFT may not use (28 atoms): 8 s on 4 vCPUs (AMD EPYC).", "The learned potential PET-OMat, screening and relaxations of candidate slabs, 3 runs (at most 96 atoms): from 87 s (1 face) to 5.6 min (10 faces) on 16 vCPUs (Intel Xeon), summing to 10 min.", "r²SCAN+rVV10 relaxation in a fixed cell, 4 runs (56 atoms, spin-polarised, cell with vacuum): from 7.9 min (15 k-points, 7 steps) to 19 min (15 k-points, 8 steps) on 16 vCPUs (Intel Xeon), summing to 48 min.", "r²SCAN+rVV10 single point, 7 runs (spin-polarised): from 1.8 min (28 atoms, 280 k-points) to 19 min (56 atoms, 35 k-points, cell with vacuum) on 16 vCPUs (Intel Xeon), summing to 48 min.", "Together these used 28 vCPU-hours.", "These runs were for 4 cuts of its faces together."]}}